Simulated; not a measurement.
{"formula": "Ag2Au2In", "space_group": "C2/c", "property": "orbital make-up of the electronic states", "method": {"name": "r²SCAN, with Löwdin's projections of the states", "program": "our DFT code", "known_error": "In our tests on 61 crystals, our DFT code and VASP agreed within 0.05 eV on a centre and 1 point on a share nine times in ten, but another choice of orbitals often changes a share by 10 to 60% of itself, and typically moves a centre by 0.1 eV, or by 0.3 for an early metal's d and 0.7 for a metal's p."}, "notes": ["Our DFT code projects the states on free atoms' orbitals, made orthogonal by Löwdin's method, and our own script averages over energy, so counts and shares are approximate.", "A shell's centre is the mean energy of the middle 80% of its filled states, over all its element's atoms, and its marks are the means around their 10% and 90% points. Its count includes its share of the bonds, so a formally empty shell has one too.", "Energies are from the Fermi level, and states are counted down to −12 eV, or −17 for In 5s and In 5p. A shell may have gaps between its marks, so its centre is a mean and needn't be a level. Weight in a distant band can pull a mark far out, and the centre too.", "Densities of states are of both spins, and are converged to about 5%, except beside narrow peaks and in dips. Those at the Fermi level are averaged over about 0.1 eV, so beside a steep edge they take in its tail.", "These states are calculated without spin–orbit coupling, which would split Au 5d and In 5p."], "caution": "Some of these results are doubtful; see the notes after them.", "structure": {"cell": {"a": 9.944, "b": 5.216, "c": 7.65, "beta": 113.69}, "sites": [["Ag", "8f", 0.1023, 0.151, 0.4492], ["Au", "8f", 0.1979, 0.334, 0.152], ["In", "4e", 0, 0.6492, 0.25]], "relaxed_in": "r²SCAN", "starting_structure": "a calculated one from the Alexandria database"}, "values": {"filled_shells": {"Ag 4d": {"electrons_per_atom": 9.8, "centre_eV": -4.91, "lower_mark_eV": -6.3, "upper_mark_eV": -3.4}, "Au 5d": {"electrons_per_atom": 9.7, "centre_eV": -4.65, "lower_mark_eV": -6.2, "upper_mark_eV": -3.1}, "In 5s": {"electrons_per_atom": 1.4, "centre_eV": -6.05, "lower_mark_eV": -8.8, "upper_mark_eV": -1.1}, "In 5p": {"electrons_per_atom": 2.5, "centre_eV": -3.78, "lower_mark_eV": -7.0, "upper_mark_eV": -0.6}}, "states_at_the_fermi_level_per_eV_per_atom": 0.29, "mean_states_per_eV_per_atom_in_ranges_from_the_fermi_level": {"−1.5 to 0 eV": 0.28, "−0.3 to 0 eV": 0.28, "0 to 0.3 eV": 0.3, "0 to 1.5 eV": 0.27}, "shares_at_the_fermi_level_percent": {"In 5p": 32, "Au 5d": 11, "In 5s": 9, "Ag 4d": 7, "the rest": 41}, "states_at_the_fermi_level_per_eV_per_atom_of_its_element": {"Ag 4d": 0.051, "Au 5d": 0.077, "In 5s": 0.13, "In 5p": 0.46}}, "ground_state": {"method": "r²SCAN", "program": "our DFT code", "energy_above_hull_meV_per_atom": 20, "magnetic_order": "none"}, "notes_on_the_results": {"notes": ["Within 1.5 eV of the Fermi level the density of states, per eV and atom and averaged over about 0.1 eV, is highest (0.31) at −1.05 eV. Within 1.5 eV of the Fermi level it is lowest (0.24) at the upper end of that range.", "The rest of the states lies in shells that aren't named, such as most elements' outer s, or in no orbital, as between the atoms. At the Fermi level it is so large that the named shells are a poor description. Most metals' empty p shells aren't projected on, so their neighbours' counts and shares take in part of that weight."]}, "run_times": {"this_property": ["Our DFT code, r²SCAN single point with density of states (10 atoms, 320 k-points, 2,250-point k-mesh for the density of states): 54 s on 16 vCPUs (AMD EPYC)."]}}